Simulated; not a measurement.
{"formula": "KEuPS4", "space_group": "Pnma", "property": "magnetic ordering temperature, exchange couplings and magnons", "method": {"name": "r²SCAN+U (U = 5.4 eV on Eu) linear response, with a classical Monte Carlo", "program": "The DFT code and UppASD 6.0.2", "known_error": "It gave 0.5 to 2.9 times the measured one, and came within a quarter for none."}, "notes": ["These values belong to the calculated collinear order, which may well not be the real one, and another order would have others.", "The spins are turned slightly, with all the electrons free to relax, and the energy is mapped on E = −Σ J e·e over pairs of unit vectors, so a positive J favours parallel spins.", "The Curie–Weiss temperature is much rougher than an ordering temperature, and can have the wrong sign where couplings compete.", "A coupling's neighbours are the number of such pairs that an atom of its first site has, on average.", "With the same couplings, quantum spins S would have mean-field and Curie–Weiss temperatures (S + 1)/S times as large as these classical ones.", "The model leaves out the spins' dipolar energy, which matters where they order at a few kelvin.", "With a U the couplings and magnons may still be too strong. Classical spins order too low, which can hide that in the temperature.", "The remaining notes are on the crystal's structure and ground state.", "r²SCAN can make the volume of a compound of divalent Eu 5% too small.", "r²SCAN puts europium's filled 4f states too high, so the real gap may be much wider than r²SCAN's.", "r²SCAN+rVV10 can choose the wrong magnetic order, or give one to a crystal that really has none."], "caution": "Some of these results are doubtful; see the notes after them.", "structure": {"cell": {"a": 16.644, "b": 6.581, "c": 6.42}, "sites": [["K", "4c", 0.2115, 0.25, 0.0181], ["Eu", "4c", 0.4782, 0.25, 0.205], ["P", "4c", 0.4022, 0.25, 0.719], ["S", "4c", 0.0232, 0.25, 0.8465], ["S", "4c", 0.3319, 0.25, 0.4606], ["S", "8d", 0.1212, 0.5012, 0.4002]], "relaxed_in": "r²SCAN+rVV10", "starting_structure": "a measured one from the Crystallography Open Database"}, "values": {"curie_temperature_K": 1.3, "mean_field_temperature_K": 3.3, "curie_weiss_temperature_K": 3.3, "model_keeps_the_order": true, "magnon_bandwidth_meV": 0.44, "spin_wave_stiffness_meV_Å2": 0.32, "exchange_stiffness_pJ_per_m": 0.01, "mean_spins_with_what_they_induce_μB": {"Eu": 7.0}, "chief_couplings": [{"pair": "Eu–Eu", "distance_Å": 4.28, "neighbours": 2, "J_meV": 0.33}, {"pair": "Eu–Eu", "distance_Å": 5.07, "neighbours": 2, "J_meV": 0.05}, {"pair": "Eu–Eu", "distance_Å": 6.42, "neighbours": 2, "J_meV": 0.05}]}, "ground_state": {"method": "r²SCAN+rVV10", "program": "dft", "energy_above_hull_meV_per_atom": 0, "magnetic_order": "ferromagnetic", "kind_of_order_is_decided_in_this_method": false}, "notes_on_the_results": {"notes": ["Europium's couplings are weak, so they can be sensitive to the PAW data, to the U, and to the orbitals on which that acts, which here are orthogonalised pseudo-atomic ones.", "In this calculation it is an insulator.", "All of one atom's couplings add up to: Eu +0.84 meV. The model fades them out between 7 and 14 Å, and each sum is of the faded ones, though the chief couplings are given whole.", "In the model this order is stable against every small turn, so no spiral, canting or other order lies lower.", "In one direction its order has next to no stiffness, since its layers or chains are hardly coupled or since couplings cancel, and a lone layer or chain of such spins never quite orders. So the Monte Carlo's figure is only an estimate: the temperature at which the order spreads across the finite sample that was simulated, or across one of its layers. Whether and where the real crystal orders would depend on its anisotropy and on quantum fluctuations, which are left out.", "The magnons are from linear spin-wave theory without anisotropy. Their stiffness is the geometric mean of three principal values that run from 0.03 to 1.1 meV Å².", "The response is on a k-mesh of 36 points, with a smearing of 0.05 eV.", "The remaining notes are on the crystal's structure and ground state.", "The magnetic order is undecided, since the lowest states are too close to rank with confidence."]}, "run_times": {"this_property": ["r²SCAN+U single point (28 atoms, 24 k-points, spin-polarised, light settings): 16 s on 16 vCPUs (AMD EPYC).", "r²SCAN+U single point with exchange couplings (28 atoms, 36 k-points, spin-polarised): 8.8 min on 16 vCPUs (Intel Xeon).", "UppASD, classical Heisenberg Monte Carlo temperature scan with the model's ground state and spin waves (4 spins and 136 couplings per cell, supercells of some thousands of spins): 3.9 min on 2 vCPUs (AMD EPYC).", "Together these used 2.6 vCPU-hours."]}}